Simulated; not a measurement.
{"material": "amorphous SiO₂/largely crystalline HfO₂ with an oxide layer of 75% Ga and 25% Nb", "family": "dipole layers between amorphous silica and largely crystalline hafnia", "design": {"dopant": "Nb", "codopant": "Ga", "share": 75}, "added_cations_1e14_per_cm2": {"Ga": 5.44, "Nb": 1.81}, "method": "Learned potentials made this structure. NEP89 quenched the two films, and PET-MAD relaxed them, and then, with every mass set to 25 u, melted the middle of the stack at 5000 K, held it at 3200 K for 4.5 ps, cooled it to 1400 K in 9 ps and then to 100 K, and relaxed it. r²SCAN at 500 eV (PAW, Γ point, dipole correction) then relaxed it for up to 12 steps, towards 0.12 eV/Å. Atoms tagged 0 stayed where the potentials put them, and those tagged 2 moved as one body. The undoped stacks' and crystalline oxides' values were calculated beforehand in the DFT code, with the same PAW files. A threshold shift is the vacuum step of a blank, which is the same stack with a layer of HfO₂, less this stack's.", "check_against_measurements": "This method missed its check: for six elements, differences between mean shifts were 0.32 V off, where 0.25 was allowed and predicting no change gives 0.44. That supports a large change's direction, and not its size. The other quantities are unchecked. No measured shift was compared for Ga. No measured shift was compared for Nb.", "limits": "There is no silicon channel, gate metal or fixed charge, and the layer was put at the interface by hand. The potentials have no explicit long-range electrostatics. PET-MAD's energies favour large dipoles more than r²SCAN's do, so it probably exaggerates differences between layers. The slab's free faces can set its gap. The melt's height is fixed by an assumed volume for each oxide, which the added thickness mostly repeats.", "note": "This is one small glass. Its step scatters from glass to glass by 0.6 to 1.2 V, depending on the layer, so only the mean of many is a prediction. A state's shares are as the DFT code divides it among the atoms, and another division would give other shares.", "zero_of_the_shifts": "The blank only adds HfO₂ to HfO₂, which should shift nothing, yet its vacuum step lies 0.26 ± 0.05 V from that of the stack with no layer, for an unknown cause. So the zero of these shifts is unsure by about that much, and those from the blank were mostly more negative than the measured ones.", "threshold_shift_of_all_cells_V": {"mean": 0.107, "standard_error": 0.062, "cells": 126, "mean_from_the_stack_with_no_layer": 0.369}, "r2SCAN": {"vacuum_step_hafnia_less_silica_eV": -1.263, "slab_gap_eV": 3.336, "highest_filled_state_shares": {"Si": 0.0, "O": 0.94, "Hf": 0.04, "Ga": 0.02, "Nb": 0.0}, "lowest_empty_state_shares": {"Si": 0.0, "O": 0.34, "Hf": 0.07, "Ga": 0.01, "Nb": 0.59}, "threshold_shift_V": -0.758, "largest_force_left_eV_per_angstrom": 0.104, "dopants": {"Ga": {"effective_coordination_number": 3.59, "oxygen_bond_angstrom": 1.842, "share_of_its_oxygens_on_Si": 0.4, "share_of_its_oxygens_on_Hf": 0.55}, "Nb": {"effective_coordination_number": 4.59, "oxygen_bond_angstrom": 1.921, "share_of_its_oxygens_on_Si": 0.11, "share_of_its_oxygens_on_Hf": 0.78}}, "Si_O_Si_bridges": 44, "oxygens_on_one_Si": 8, "O_O_bonds": 0}, "structure_from_the_learned_potentials": {"cell_angstrom": [10.5, 10.5, 29.0], "elements": "Si O O Si O O Si O O O O O O O O O O O Si Si O Si O O O O Si Si O O Si O O Si Si O Si O Si Si O O O O Si Si O O O O O O O Si Si O O O Si Si Si O O Si O O O Si O O O Si O Hf Hf O Hf O O O Hf O O Hf O O O O O O Hf Hf Hf O O O O Hf O Hf Hf O O Hf Hf O O Hf O Hf Hf O Hf O Hf O Hf O O O O O Hf O O Hf O O O Hf O O O O O O O O O O O Hf O Hf Ga Ga O O O Ga O Nb O O Ga O Ga O O O O O O Nb Ga O", "tags": "1101100101110010011011110110010001000101000001111001001000110110100010101112221221122122211212112222111212211222211211112211221211212112212211121111111111111111111111", "positions_angstrom": [[4.551, 9.874, 11.52], [3.47, 6.691, 9.854], [6.627, 9.704, 5.46], [9.735, 1.247, 10.815], [1.055, 8.654, 13.641], [6.718, 4.893, 7.654], [4.509, 2.993, 8.367], [5.888, 2.922, 9.219], [7.6, 8.615, 7.752], [0.446, 0.567, 11.874], [5.889, 7.421, 9.809], [7.451, 9.487, 10.163], [5.556, 5.339, 5.316], [1.045, 4.351, 5.977], [4.532, 10.002, 9.919], [8.348, 3.036, 8.317], [1.243, 9.675, 5.591], [7.507, 4.722, 10.256], [0.663, 5.237, 11.801], [0.204, 8.68, 6.367], [5.022, 0.472, 20.022], [7.527, 10.163, 11.61], [3.281, 0.27, 12.07], [10.251, 9.092, 18.139], [4.457, 6.346, 7.436], [8.284, 1.098, 11.473], [4.699, 6.988, 10.887], [7.862, 9.688, 6.536], [9.864, 2.401, 6.28], [1.316, 4.733, 10.396], [4.021, 10.445, 8.476], [7.293, 3.114, 5.869], [2.915, 6.08, 5.343], [1.043, 3.228, 9.916], [3.371, 5.82, 8.499], [4.822, 3.277, 6.787], [7.117, 3.914, 8.897], [9.937, 0.349, 9.49], [1.555, 5.878, 6.233], [8.213, 6.064, 10.906], [3.652, 4.265, 8.916], [3.831, 10.454, 5.356], [1.917, 5.953, 7.814], [3.85, 1.557, 8.566], [6.113, 4.17, 6.315], [2.0, 0.675, 11.163], [8.408, 7.038, 9.613], [1.479, 6.459, 12.428], [5.993, 10.345, 12.137], [1.891, 1.73, 6.209], [5.171, 9.845, 7.495], [2.095, 2.177, 10.598], [8.015, 0.734, 7.025], [0.844, 2.901, 6.713], [1.737, 7.176, 13.875], [9.223, 9.119, 5.859], [2.683, 10.059, 7.641], [0.941, 3.118, 8.327], [0.394, 9.502, 9.464], [7.272, 8.136, 9.276], [2.395, 0.167, 6.154], [4.839, 5.799, 11.97], [0.73, 3.986, 12.816], [8.362, 2.306, 6.846], [1.861, 10.091, 9.967], [4.749, 7.971, 5.437], [0.517, 7.113, 5.975], [4.431, 6.442, 5.822], [10.484, 8.504, 10.652], [0.293, 8.938, 7.974], [10.095, 2.773, 10.552], [5.069, 9.499, 5.896], [7.691, 8.915, 18.812], [5.7, 2.216, 19.222], [8.89, 0.186, 18.494], [3.657, 9.132, 21.864], [4.774, 7.383, 22.153], [6.139, 0.38, 23.625], [10.42, 5.607, 17.982], [3.655, 5.637, 21.865], [4.772, 0.382, 22.15], [8.914, 4.949, 14.454], [8.439, 4.171, 16.86], [7.438, 9.126, 23.254], [3.657, 2.134, 21.863], [8.613, 6.743, 16.474], [8.907, 5.629, 21.865], [6.183, 2.126, 21.667], [8.582, 0.376, 23.676], [0.365, 3.674, 15.814], [6.803, 0.087, 16.106], [2.189, 9.13, 23.258], [9.012, 7.428, 18.437], [3.333, 3.884, 23.677], [5.289, 9.788, 17.237], [2.131, 3.678, 19.269], [8.582, 3.875, 23.674], [4.772, 3.885, 22.151], [8.587, 7.378, 23.682], [7.434, 2.126, 23.251], [0.986, 2.153, 19.566], [1.789, 7.371, 19.048], [1.784, 0.92, 16.201], [2.186, 2.133, 23.253], [10.493, 1.632, 16.058], [0.89, 3.883, 23.627], [8.908, 9.126, 21.864], [1.206, 9.179, 19.577], [6.31, 6.594, 14.511], [10.026, 7.378, 22.156], [10.022, 3.878, 22.151], [0.937, 9.121, 21.674], [7.437, 5.627, 23.254], [10.192, 0.339, 20.079], [5.606, 9.222, 19.231], [3.338, 7.385, 23.684], [5.368, 5.609, 19.106], [10.106, 7.347, 20.092], [4.883, 3.866, 20.043], [2.728, 8.737, 16.538], [6.185, 9.124, 21.67], [6.145, 7.378, 23.627], [3.242, 0.024, 17.304], [6.043, 1.701, 15.398], [6.14, 3.881, 23.625], [2.186, 5.633, 23.257], [3.513, 9.114, 18.923], [0.933, 2.126, 21.669], [9.691, 1.784, 14.256], [6.761, 5.548, 16.209], [6.184, 5.628, 21.669], [6.973, 9.232, 14.738], [0.935, 5.627, 21.671], [10.203, 3.96, 20.006], [4.345, 1.92, 17.607], [3.332, 0.384, 23.675], [8.906, 2.125, 21.861], [7.042, 0.897, 18.242], [0.895, 7.377, 23.632], [0.891, 0.382, 23.626], [7.81, 5.767, 19.068], [1.332, 5.472, 19.511], [5.159, 7.411, 20.015], [10.022, 0.377, 22.152], [4.707, 5.898, 13.808], [5.11, 3.003, 16.261], [0.796, 6.475, 15.067], [1.982, 0.525, 18.932], [5.849, 6.726, 17.435], [10.393, 9.101, 12.359], [7.596, 3.0, 19.572], [10.035, 5.407, 15.931], [4.379, 8.307, 11.832], [8.9, 0.304, 16.482], [9.897, 3.488, 13.862], [8.522, 9.291, 12.619], [7.268, 7.885, 13.589], [9.632, 5.64, 11.531], [3.482, 5.798, 18.388], [10.015, 2.083, 18.108], [3.256, 6.9, 14.293], [7.443, 6.867, 12.082], [5.966, 4.055, 17.629], [8.685, 4.13, 18.727], [3.222, 7.532, 17.781], [5.105, 4.541, 15.182]]}, "structure_after_r2SCAN": {"cell_angstrom": [10.5, 10.5, 29.0], "elements": "Si O O Si O O Si O O O O O O O O O O O Si Si O Si O O O O Si Si O O Si O O Si Si O Si O Si Si O O O O Si Si O O O O O O O Si Si O O O Si Si Si O O Si O O O Si O O O Si O Hf Hf O Hf O O O Hf O O Hf O O O O O O Hf Hf Hf O O O O Hf O Hf Hf O O Hf Hf O O Hf O Hf Hf O Hf O Hf O Hf O O O O O Hf O O Hf O O O Hf O O O O O O O O O O O Hf O Hf Ga Ga O O O Ga O Nb O O Ga O Ga O O O O O O Nb Ga O", "tags": "1101100101110010011011110110010001000101000001111001001000110110100010101112221221122122211212112222111212211222211211112211221211212112212211121111111111111111111111", "positions_angstrom": [[4.503, 9.891, 11.523], [3.413, 6.764, 9.806], [6.627, 9.704, 5.46], [9.691, 1.263, 10.776], [0.87, 8.684, 13.638], [6.718, 4.893, 7.654], [4.509, 2.993, 8.367], [5.888, 2.92, 9.209], [7.6, 8.615, 7.752], [0.37, 0.576, 11.855], [5.853, 7.4, 9.761], [7.389, 9.458, 10.173], [5.556, 5.339, 5.316], [1.045, 4.351, 5.977], [4.455, 9.963, 9.92], [8.348, 3.036, 8.317], [1.243, 9.675, 5.591], [7.473, 4.702, 10.262], [0.652, 5.258, 11.763], [0.204, 8.68, 6.367], [4.398, 0.423, 19.75], [7.45, 10.202, 11.59], [3.203, 0.228, 12.085], [9.623, 9.046, 17.858], [4.457, 6.346, 7.436], [8.219, 1.118, 11.371], [4.652, 7.014, 10.831], [7.862, 9.688, 6.536], [9.864, 2.401, 6.28], [1.343, 4.726, 10.389], [4.021, 10.445, 8.476], [7.293, 3.114, 5.869], [2.915, 6.08, 5.343], [1.038, 3.222, 9.917], [3.371, 5.82, 8.499], [4.822, 3.277, 6.787], [7.117, 3.914, 8.897], [9.924, 0.388, 9.441], [1.555, 5.878, 6.233], [8.19, 6.044, 10.873], [3.652, 4.265, 8.916], [3.831, 10.454, 5.356], [1.917, 5.953, 7.814], [3.85, 1.557, 8.566], [6.113, 4.17, 6.315], [1.932, 0.646, 11.171], [8.367, 7.008, 9.576], [1.378, 6.532, 12.391], [5.919, 10.469, 12.074], [1.891, 1.73, 6.209], [5.171, 9.845, 7.495], [2.066, 2.144, 10.596], [8.015, 0.734, 7.025], [0.844, 2.901, 6.713], [1.519, 7.204, 13.89], [9.223, 9.119, 5.859], [2.683, 10.059, 7.641], [0.941, 3.118, 8.327], [0.333, 9.507, 9.461], [7.244, 8.124, 9.263], [2.395, 0.167, 6.154], [4.698, 5.774, 11.861], [0.737, 4.029, 12.808], [8.362, 2.306, 6.846], [1.801, 10.048, 9.991], [4.749, 7.971, 5.437], [0.517, 7.113, 5.975], [4.431, 6.442, 5.822], [10.334, 8.539, 10.637], [0.293, 8.938, 7.974], [10.08, 2.792, 10.553], [5.069, 9.499, 5.896], [7.086, 8.845, 18.526], [5.11, 2.161, 18.96], [8.291, 0.137, 18.215], [3.035, 9.09, 21.6], [4.152, 7.342, 21.888], [5.517, 0.339, 23.361], [9.844, 5.507, 17.776], [3.034, 5.595, 21.6], [4.15, 0.34, 21.886], [8.7, 4.955, 14.115], [7.928, 4.114, 16.536], [6.816, 9.084, 22.989], [3.035, 2.092, 21.598], [8.144, 6.678, 16.202], [8.285, 5.588, 21.6], [5.562, 2.084, 21.402], [7.96, 0.334, 23.411], [-0.086, 3.632, 15.661], [6.2, 0.024, 15.872], [1.567, 9.089, 22.993], [8.398, 7.361, 18.173], [2.711, 3.842, 23.412], [4.66, 9.703, 16.948], [1.538, 3.606, 19.001], [7.96, 3.833, 23.41], [4.15, 3.843, 21.886], [7.965, 7.336, 23.417], [6.812, 2.084, 22.987], [0.396, 2.089, 19.311], [1.142, 7.3, 18.75], [1.194, 0.847, 15.93], [1.564, 2.091, 22.988], [9.935, 1.597, 15.795], [0.268, 3.841, 23.362], [8.287, 9.084, 21.6], [0.568, 9.107, 19.304], [6.015, 6.48, 14.34], [9.404, 7.336, 21.892], [9.4, 3.836, 21.887], [0.316, 9.079, 21.409], [6.815, 5.585, 22.989], [9.572, 0.293, 19.811], [5.0, 9.181, 18.956], [2.716, 7.343, 23.419], [4.802, 5.571, 18.896], [9.482, 7.344, 19.83], [4.306, 3.808, 19.786], [2.081, 8.658, 16.289], [5.563, 9.082, 21.405], [5.523, 7.336, 23.362], [2.639, -0.049, 17.033], [5.428, 1.595, 15.116], [5.518, 3.839, 23.36], [1.564, 5.591, 22.992], [2.902, 9.038, 18.662], [0.312, 2.084, 21.404], [9.322, 1.836, 13.943], [6.271, 5.458, 16.056], [5.563, 5.586, 21.404], [6.51, 9.15, 14.547], [0.313, 5.585, 21.406], [9.613, 3.895, 19.759], [3.759, 1.855, 17.339], [2.711, 0.342, 23.411], [8.284, 2.083, 21.596], [6.403, 0.761, 17.984], [0.273, 7.335, 23.367], [0.269, 0.341, 23.362], [7.255, 5.645, 18.776], [0.757, 5.398, 19.274], [4.566, 7.374, 19.767], [9.401, 0.335, 21.887], [4.384, 5.847, 13.659], [4.567, 2.928, 16.014], [0.495, 6.448, 14.981], [1.363, 0.451, 18.659], [5.343, 6.666, 17.242], [10.224, 9.11, 12.346], [7.064, 2.853, 19.259], [9.618, 5.383, 15.689], [4.441, 8.309, 11.845], [8.301, 0.332, 16.213], [9.746, 3.512, 13.601], [8.384, 9.342, 12.649], [6.999, 7.797, 13.509], [9.612, 5.595, 11.457], [2.92, 5.753, 18.169], [9.431, 2.055, 17.851], [3.034, 6.885, 14.314], [7.417, 6.854, 12.034], [5.429, 3.947, 17.409], [8.146, 4.006, 18.421], [2.598, 7.46, 17.532], [4.683, 4.465, 14.964]]}, "run_times": ["melt and quench of 2 cells with the learned potential PET-MAD, 64 runs (166 atoms): 2,062 to 4,913 s each on 4 vCPUs (AMD EPYC, Intel Xeon).", "r²SCAN relaxation, 128 runs (166 atoms): 105 to 1,262 s each on 16 vCPUs (AMD EPYC, Intel Xeon).", "HSE06 single point, 4 runs (166 atoms): 441 to 734 s each on 16 vCPUs (AMD EPYC)."]}